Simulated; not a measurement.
{"formula": "Nb3V3Pt2", "space_group": "R32", "property": "relaxed structure and formation energy", "method": {"name": "r²SCAN", "program": "dft", "known_error": "On magnetic metals in our tests, it missed measured formation enthalpies by 0.08 eV per atom and volumes by 2% on average. Its competing phases and elements may have used any of our builds. Put on one zero, their energies agreed within 0.13 meV per atom in nine of ten, but about one magnetic run in fifty ended in another state."}, "notes": ["A learned potential took the relaxation's first steps, and DFT finished it. No distortion of lower symmetry was looked for, except any that an order of spins or orbitals brings, so the crystal may be unstable against one.", "The values with spin–orbit coupling rest on a further run, with no atom moved and the spins started along c. All the others leave it out.", "The hull is built from a list of measured and predicted phases of these elements, in the same method. Most of those were relaxed by a learned potential and then loosely by DFT, which in a few left the potential's cell as it was.", "In our tests the cohesive energies of 22 transition metals missed by 0.4 eV per atom on average, and a compound carries its elements' errors in proportion.", "The states at the Fermi level are averaged over about 0.1 eV.", "The formation energy is relative to bcc Nb, bcc V and fcc Pt.", "Our list of phases has no other structure of this formula, so none was compared.", "A non-collinear magnetic order, of which none was calculated, may be lower.", "r²SCAN can give a metal moments that are too large, or that the real one lacks, and can choose the wrong order."], "values": {"formation_energy_eV_per_atom": -0.445, "energy_above_hull_meV_per_atom": 29, "cohesive_energy_eV_per_atom": 6.03, "band_gap_eV": 0.0, "states_at_fermi_level_per_eV_per_atom": 0.89, "unenhanced_sommerfeld_coefficient_mJ_per_K2_per_mol_of_atoms": 2.1, "density_g_per_cm3": 10.89, "volume_Å3_per_atom": 15.67, "magnetic_order": "ferrimagnetic", "kind_of_order_is_decided_in_this_method": true, "net_moment_μB_per_formula_unit": 0.76, "formation_energy_with_spin_orbit_eV_per_atom": -0.454, "band_gap_with_spin_orbit_eV": 0.0, "states_at_fermi_level_with_spin_orbit_per_eV_per_atom": 0.89, "dimensions_of_bonding": 3, "is_polar": false, "nearest_neighbours_Å": {"Nb–V": 2.5, "Nb–Pt": 2.76}, "neighbours": {"Nb": "6 V (2 at 2.50, 2 at 3.00 and 2 at 3.13 Å), 4 Pt (2 at 2.76 and 2 at 2.83 Å) and 4 Nb (2 at 3.05 and 2 at 3.14 Å)", "V": "6 Nb (2 at 2.50, 2 at 3.00 and 2 at 3.13 Å), 4 Pt (2 at 2.78 and 2 at 2.83 Å) and 4 V (2 at 2.96 and 2 at 3.11 Å)", "Pt": "6 Nb (3 at 2.76 and 3 at 2.83 Å) and 6 V (3 at 2.78 and 3 at 2.83 Å) [icosahedron]"}, "lowest_mixture_of_other_formulas": [{"formula": "Nb3Pt", "space_group": "Pm-3n", "share_of_atoms": 0.5, "formation_energy_eV_per_atom": -0.457, "structure_is_from": "the Materials Project"}, {"formula": "V3Pt", "space_group": "Pm-3n", "share_of_atoms": 0.5, "formation_energy_eV_per_atom": -0.492, "structure_is_from": "the Materials Project"}], "energy_above_that_mixture_meV_per_atom": 29}, "structure": {"cell": {"a": 7.058, "c": 8.715}, "sites": [["Nb", "9d", 0.2569, 0, 0], ["V", "9e", 0.7583, 0, 0.5], ["Pt", "6c", 0, 0, 0.2488]], "relaxed_in": "r²SCAN", "before_relaxation": {"source": "a calculated one from the Open Quantum Materials Database", "space_group": "R32", "cell": {"a": 7.077, "c": 8.679}, "sites": [["Nb", "9d", 0.2526, 0, 0], ["V", "9e", 0.7544, 0, 0.5], ["Pt", "6c", 0, 0, 0.2553]]}}, "run_times": {"relaxation_and_ground_state": ["The learned potential PET-OMat, first guess at the structure, which DFT may not use (8 atoms): 9 s on 4 vCPUs (AMD EPYC).", "r²SCAN single point, 7 runs: from 10 s (8 atoms, 256 k-points, light settings) to 43 s (8 atoms, 686 k-points, spin-polarised) on 4 vCPUs (AMD EPYC), summing to 3.0 min.", "r²SCAN single point, 7 runs (spin-polarised): from 19 s to 64 s (both of those: 16 atoms, 128 k-points, light settings) on 16 vCPUs (AMD EPYC), summing to 3.7 min.", "r²SCAN relaxation, 2 runs (8 atoms, 500 k-points, spin-polarised): 23 s (6 steps) and 33 s (5 steps) on 16 vCPUs (AMD EPYC).", "r²SCAN single point with band energies (8 atoms, 700 k-points, bands at 496 k-points, spin-polarised): 52 s on 16 vCPUs (AMD EPYC).", "r²SCAN single point with density of states (8 atoms, 128 k-points, 1,024-point k-mesh for the density of states, spin-polarised): 24 s on 16 vCPUs (AMD EPYC).", "r²SCAN+SOC single point with density of states (8 atoms, 128 k-points, 1,024-point k-mesh for the density of states): 87 s on 16 vCPUs (AMD EPYC).", "Together these used 2.2 vCPU-hours."]}}